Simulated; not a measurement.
{"title": "Co-reactant's ligand exchange, on β-Si₃N₄(0001) with 6.0 NH₂ and 6.0 NH per nm²: first Zr(NEtMe)₄ binds at N–H and loses NEtMe as HNEtMe; and in this step NH₃ replaces the grafted group's NEtMe with NH₂, releasing HNEtMe, helped by one NH₃ from the gas, which passes the proton on", "sort": "co-reactant's ligand exchange", "process": "Steps of this sort occur in a co-reactant's half-cycle of atomic layer deposition. These molecules and this surface are one of many combinations that were calculated for comparison, and need not be a working process.", "equation": "N–Zr(NEtMe)₃* + NH₃ + NH₃ → N–Zr(NH₂)(NEtMe)₂* + HNEtMe + NH₃", "notation": "A star marks what is bound to the surface. The atoms before a grafted atom count the surface's hydrogens that its ligands have taken, and it may be bonded to more. NEtMe is ethylmethylamido. Energies from the gas include the helping molecule's own adsorption.", "surface": "β-Si₃N₄(0001) with 6.0 NH₂ and 6.0 NH per nm², carrying the product of N–H* + Zr(NEtMe)₄ → N–Zr(NEtMe)₃* + HNEtMe. Its Zr atom is bonded to one NH and one NH₂ of the face's own", "molecules": ["Zr(NEtMe)₄, tetrakis(ethylmethylamido)zirconium (TEMAZ)", "NH₃, ammonia", "HNEtMe, ethylmethylamine"], "series": [{"series": "on β-Si₃N₄(0001) with 6.0 NH₂ and 6.0 NH per nm²: first M(NEtMe)₄ binds at N–H and loses NEtMe as HNEtMe; and in this step NH₃ replaces the grafted group's NEtMe with NH₂, releasing HNEtMe, helped by one NH₃ from the gas, which passes the proton on", "what_changes": "the central atom M", "here": "Zr"}, {"series": "on β-Si₃N₄(0001) with 6.0 NH₂ and 6.0 NH per nm²: first ZrL₄ binds at N–H and loses L as HL; and in this step NH₃ replaces the grafted group's L with NH₂, releasing HL, helped by one NH₃ from the gas, which passes the proton on", "what_changes": "the ligand L", "here": "NEtMe"}, {"series": "on β-Si₃N₄(0001) with 6.0 NH₂ and 6.0 NH per nm²: first Zr(NEtMe)₄ binds at N–H and loses NEtMe as HNEtMe; and in this step NH₃ replaces the grafted group's NEtMe with NH₂, releasing HNEtMe, with or without a helper, whose own adsorption counts in energies from the gas", "what_changes": "the helping molecule", "here": "one NH₃ from the gas, which passes the proton on"}], "method": {"slab": "The slab was cut from the bulk crystal, with five atomic planes. Its lowest layers are held at the bulk's places, and their cut bonds are capped with H. Its top was annealed with the learned potential PET-MAD-S 1.6, and r²SCAN+rVV10 then chose among several forms. The cell has r²SCAN+rVV10's own lattice constants. The crystal's own narrow channels run straight through the slab, to its held back. For this record DFT relaxed all but the 60 held atoms of the slab's 195 (ZrSi₄₅C₉H₆₈N₇₂), in a periodic cell of 13.16 by 13.16 Å at 120° (1.50 nm²) that is 27.5 Å high. Any DFT that went into making the slab beforehand, as for its lattice constants, was done in our DFT code, another plane-wave PAW code.", "dft": "Plane-wave PAW DFT in VASP 6.6.1, with a cutoff of 500 eV, the Γ point alone, Gaussian smearing of 0.01 eV and a dipole correction. Each gas is one molecule in a box, at the same cutoff. The PAW datasets are VASP's C_GW_new, H_GW, N_GW_new, Si and Zr_sv_GW, whose projectors are applied in real space on slabs. Structures were converged on r²SCAN+rVV10's own forces, to 0.03 eV/Å unless a doubt says otherwise, by our optimiser, in which a learned potential only chooses the next point. Each energy is then a single point from a fresh start, with its total moment held at a whole number. Where a closed shell on a slab had orbitals that polarise easily, or a narrow gap, a start with opposed moments was tried too, and a triplet if that won, if the gap was narrow or, in r²SCAN+rVV10, if one atom had filled and empty levels close together. A molecule with a small gap was tried at other total moments. Other methods began from r²SCAN+rVV10's moments, and on a slab kept an open shell's total. The lowest state is given, and that search can miss a lower one. The values in HSE06-D3(BJ), rev-vdW-DF2 and RPBE are such single points on r²SCAN+rVV10's structures, and not those methods' own minima or saddles. RPBE has no dispersion term, so can put a state that dispersion binds, as it does a large adsorbed molecule, far too high. Short launches in RPBE start each run, seed its spins, and print the charges of r²SCAN+rVV10's orbitals, which they then hold still. Their energies and forces, of which VASP can warn, aren't used.", "search": "Paths were searched with the potential PET-MAD (PET-MAD-S 1.6, learned from r²SCAN without spin), with D3(BJ) added. From 3 choices of reacting atoms it relaxed 224 poses with the bonds half made, tried to climb from 32 of them to saddles, and drove the bonds from 20 other starts, and found 46 paths, repeats included. A second learned potential made 178 further searches for saddles and relaxed 200 poses of the adsorbed gas. The path that is given began as the second potential's proposal. 6 of the lowest paths were then tried in DFT. The record gives one that runs downhill from the gas if there is one, and otherwise the lowest, preferring those without side reactions. Each saddle has a negative curvature in DFT, and was followed down on both sides. A lower path, or another reaction altogether, may exist. Any barrier between the gas and the path's start wasn't searched for in DFT.", "clusters": "A value “on a cluster” is the slab's in HSE06-D3(BJ), plus the named method's less HSE06-D3(BJ)'s on C4H27N7SiZr, which is cut from each structure around the reacting atoms, with H on its 7 cut bonds. A gas is its own cluster. Those runs are PySCF's, all-electron and scalar-relativistic (X2C), with density fitting and no counterpoise correction. The functionals are in x2c-TZVPPall with added diffuse functions, and the VV10 and rVV10 terms are evaluated on densities that were converged without them. Whatever the cluster leaves out, such as most of a molecule's binding by dispersion, stays the hybrid's. As a test of the cut, the change from r²SCAN+rVV10 to HSE06-D3(BJ) in the barrier differs by 0.03 eV between cluster and slab, or 2% of that value. In six other cases, ωB97M-V's values on a cluster lay a mean 0.07 eV (6%) from its values on the whole slab in our DFT code, mostly binding more, and 0.19 eV (25%) for one adsorption.", "zero_point_terms": "They are harmonic, from the vibrations of 16 atoms at and around the reacting bonds, with all the others held. Each is for r²SCAN+rVV10's own states, and needn't suit a method whose value is between others. None is given for a value whose free molecule isn't wholly among those atoms. DFT's are from central differences of 0.03 Å, which soften the turning of an X–H, so that a free H₂'s or HF's reads up to about 200i cm⁻¹. "}, "known_errors": ["This sort of step missed our check against measurements. Against 4 measured apparent activation energies, of silanes with silica's OH and of water with Al–CH₃, with zero-point terms added, r²SCAN+rVV10 was off by 0.27 eV on average (31% of their mean size), and too low in 2. On the same structures the error was 0.26 eV (30%) in HSE06-D3(BJ), 0.28 eV (33%) in rev-vdW-DF2, 0.48 eV (56%) in RPBE. Of 5 differences over 0.3 eV between those cases, r²SCAN+rVV10 had the right sign in 3, and was off by 0.45 eV (55%) on average. One reference was measured in supercritical CO₂, and one is our slope through two measured rates. No barrier of a metal precursor, or on a nitride, was checked. As a rough test of energies, one molecule's ligand exchanges in r²SCAN+rVV10 released this share of a whole cycle's measured heat, which includes the film's condensation: 72% for Al₂O₃. These checks, and any counts of repeated searches, are from calculations in our DFT code, another code. On our DFT code's structures for 81 cases, VASP's barriers and energies differed from that code's by a mean 0.016 eV in r²SCAN+rVV10 (1.4% of their mean size), by 0.009 eV or less in HSE06-D3(BJ) and RPBE (under 1%), and by 0.031 eV in rev-vdW-DF2 (3%). In the 38 quickest of 64 cases that were repeated whole, r²SCAN+rVV10's values differed by a median 0.013 eV (1%). But three of those searches ended with another path or site, and had values up to fourfold, or 1.5 eV, apart.", "In 97 random steps of this kind, searched with one potential, a second search with twice the tries found a path more than 0.1 eV lower, or one with no barrier, in 16, where barriers averaged 0.9 eV. Three slower ones hadn't ended, and neither search can find a mechanism that wasn't among its routes.", "In our DFT code, a finer k-mesh moved barriers and reaction energies by under 0.01 eV on average (under 1%), and by 0.17 eV at most.", "Energies are electronic ones, extrapolated to no smearing, with no zero-point, thermal or entropy terms and no spin–orbit coupling. They hold for this slab and coverage, and the slab's size wasn't varied for this case."], "doubts": ["Some of these results are doubtful; see the notes after them."], "reacting_bonds": {"site_and_mechanism": "at the grafted Zr, with NH₃ passing the proton on", "bonds_to_form": ["H197–N200", "H201–N186", "Zr159–N196"], "bonds_to_break": ["N200–H201", "N196–H197"], "bonds_free_to_break_or_stay": ["Zr159–N186"]}, "outcome": "One saddle was found on the path.", "values": [{"quantity": "barrier", "definition": "The energy of the saddle less that of the adsorbed complex. The path itself starts 0.51 eV above the latter, and no barrier between those two was calculated.", "eV": {"r²SCAN+rVV10": 1.31, "HSE06-D3(BJ)": 1.37, "rev-vdW-DF2": 1.28, "RPBE": 1.42, "ωB97M-V on a cluster": 1.54}, "agreement": "The slab's 3 methods with dispersion span 0.09 eV, or 7% of r²SCAN+rVV10's value.", "zero_point_term_to_add_eV": {"r²SCAN+rVV10": -0.2}}, {"quantity": "saddle's energy from the gas"}, {"quantity": "reverse barrier", "definition": "The energy of the saddle less that of the path's end.", "eV": {"r²SCAN+rVV10": 0.66, "HSE06-D3(BJ)": 0.69, "rev-vdW-DF2": 0.62, "RPBE": 0.7, "ωB97M-V on a cluster": 0.91}, "agreement": "The slab's 3 methods with dispersion span 0.07 eV, or 11% of r²SCAN+rVV10's value.", "zero_point_term_to_add_eV": {"r²SCAN+rVV10": -0.2}}, {"quantity": "adsorption energy", "definition": "The energy of the adsorbed complex less that of the reactants apart. It's negative where the gas binds. The value includes a change of the surface's own, in which N133–Zr159 parted. Only places near the reacting sites were searched.", "eV": {"r²SCAN+rVV10": -1.04, "HSE06-D3(BJ)": -0.98, "rev-vdW-DF2": -0.93, "RPBE": -0.2, "ωB97M-V on a cluster": -0.99}, "agreement": "The slab's 3 methods with dispersion agree on the sign, and span 0.11 eV, or 11% of r²SCAN+rVV10's value. RPBE, without dispersion, has the same sign as r²SCAN+rVV10.", "zero_point_term_to_add_eV": {"r²SCAN+rVV10": 0.18}}, {"quantity": "reaction energy"}, {"quantity": "reaction energy to the lowest product found"}, {"quantity": "reaction energy before anything leaves"}, {"quantity": "desorption energy of what leaves", "definition": "The energy of the products apart less that of the path's end. It includes the surface's relaxation afterwards, and no barrier to it was searched for.", "eV": {"r²SCAN+rVV10": 0.57, "HSE06-D3(BJ)": 0.37, "rev-vdW-DF2": 0.39, "RPBE": -1.27, "ωB97M-V on a cluster": 0.47}, "agreement": "The slab's 3 methods with dispersion agree on the sign, and span 0.20 eV, or 35% of r²SCAN+rVV10's value. RPBE, without dispersion, has the opposite sign to r²SCAN+rVV10."}], "rate_constants": {"about": "log₁₀ of rates in s⁻¹ over one saddle at one site, by harmonic transition-state theory. Each takes its method's energies, and r²SCAN+rVV10's quantum vibrations of the atoms that the zero-point terms cover, with those under 50 cm⁻¹ raised to that. The spread is that of the methods with dispersion. It isn't the whole error, since tunnelling, other paths, anharmonic motion and the other atoms' entropy are left out. None is given where a barrier is too low for the theory, or from a molecule that the method binds by under 3kT. They haven't been checked against measurements, and aren't rates of growth or etching.", "tables": [{"of": "From the adsorbed complex over the saddle. The molecule can desorb instead, so this doesn't rank gases by how readily they react.", "rates": [{"celsius": 100, "log10_per_second": {"r²SCAN+rVV10": -3.1, "HSE06-D3(BJ)": -4.1, "rev-vdW-DF2": -2.7, "RPBE": null, "ωB97M-V on a cluster": -6.4}, "spread_in_decades": 3.7}, {"celsius": 200, "log10_per_second": {"r²SCAN+rVV10": 0.0, "HSE06-D3(BJ)": -0.8, "rev-vdW-DF2": 0.3, "RPBE": null, "ωB97M-V on a cluster": -2.6}, "spread_in_decades": 2.9}, {"celsius": 300, "log10_per_second": {"r²SCAN+rVV10": 2.0, "HSE06-D3(BJ)": 1.4, "rev-vdW-DF2": 2.2, "RPBE": null, "ωB97M-V on a cluster": -0.1}, "spread_in_decades": 2.3}, {"celsius": 400, "log10_per_second": {"r²SCAN+rVV10": 3.4, "HSE06-D3(BJ)": 2.9, "rev-vdW-DF2": 3.6, "RPBE": null, "ωB97M-V on a cluster": 1.6}, "spread_in_decades": 2.0}]}, {"of": "Backwards from the path's end over the saddle. The molecule can desorb instead, so this doesn't rank gases by how readily they react.", "rates": [{"celsius": 100, "log10_per_second": {"r²SCAN+rVV10": 5.9, "HSE06-D3(BJ)": 5.4, "rev-vdW-DF2": 6.5, "RPBE": null, "ωB97M-V on a cluster": 2.6}, "spread_in_decades": 3.9}, {"celsius": 200, "log10_per_second": {"r²SCAN+rVV10": 7.1, "HSE06-D3(BJ)": 6.8, "rev-vdW-DF2": 7.6, "RPBE": null, "ωB97M-V on a cluster": 4.6}, "spread_in_decades": 3.0}, {"celsius": 300, "log10_per_second": {"r²SCAN+rVV10": 8.0, "HSE06-D3(BJ)": 7.7, "rev-vdW-DF2": 8.4, "RPBE": null, "ωB97M-V on a cluster": 5.9}, "spread_in_decades": 2.5}, {"celsius": 400, "log10_per_second": {"r²SCAN+rVV10": 8.6, "HSE06-D3(BJ)": 8.4, "rev-vdW-DF2": 8.9, "RPBE": null, "ωB97M-V on a cluster": 6.8}, "spread_in_decades": 2.1}]}]}, "notes": ["HSE06-D3(BJ)'s exact exchange is on VASP's coarser grid (PRECFOCK = Fast). "], "states": {"about": "All of these are r²SCAN+rVV10's, unless a key names another method. An atom's number is its place in the cell, and a bonded neighbour is any atom within about 1.3 times the sum of the covalent radii, which at a saddle can be a mere contact. Energies count from the surface before the step, with any arriving gas far away. An imaginary wavenumber is from DFT's curvature along a direction that the optimiser's model gave, so its size is roughly a lower limit. Stiff vibrations are the harmonic ones above 1300 cm⁻¹, of the atoms around the reacting bonds alone. A slab's gap and edges are those of the whole thin slab at its k-points, surface states and underside included, so they aren't the material's own. Where a molecule has no bound empty level, its LUMO is a state of its box. The dipole is the whole cell's, and is positive where its positive end is on top. Bader's charges are from VASP's smooth valence density, in basins that critic2 found, and in tests lay up to 0.23 e from those of our DFT code (about 6% of Si's, and 10% of H's). ", "in_order": [{"state": "the surface before the step", "is": "a minimum", "lengths_Å": {"Zr159–N186": 2.1}, "bonded_neighbours_Å": {"Zr159": "N162 2.08, N186 2.10, N174 2.12, N151 2.13, N133 2.71", "N186": "C185 1.45, C187 1.46, Zr159 2.10"}, "bader_charges_e": {"Zr159": 2.41, "N186": -1.29}, "gap_eV": {"r²SCAN+rVV10": 3.18, "HSE06-D3(BJ)": 3.86}, "band_edges_from_the_vacuum_eV": {"r²SCAN+rVV10": {"highest_filled": -4.26, "lowest_empty": -1.07}, "HSE06-D3(BJ)": {"highest_filled": -4.83, "lowest_empty": -0.97}}, "dipole_e_Å": 0.32}, {"state": "the first arriving gas", "is": "a molecule of NH₃", "lengths_Å": {"N196–H197": 1.01}, "stiff_vibrations_per_cm": [1663, 1665, 3449, 3570, 3574], "bonded_neighbours_Å": {"N196": "H198 1.01, H197 1.01, H199 1.01", "H197": "N196 1.01"}, "bader_charges_e": {"N196": -1.23, "H197": 0.41}, "homo_lumo_gap_eV": {"r²SCAN+rVV10": 6.21, "HSE06-D3(BJ)": 6.75}}, {"state": "the second arriving gas", "is": "a molecule of NH₃", "lengths_Å": {"N200–H201": 1.01}, "stiff_vibrations_per_cm": [1663, 1665, 3449, 3570, 3574], "bonded_neighbours_Å": {"N200": "H202 1.01, H201 1.01, H203 1.01", "H201": "N200 1.01"}, "bader_charges_e": {"N200": -1.23, "H201": 0.41}, "homo_lumo_gap_eV": {"r²SCAN+rVV10": 6.21, "HSE06-D3(BJ)": 6.75}}, {"state": "the adsorbed complex", "is": "a minimum off the path, the lowest that was found with the gas whole, which may lie at another site", "energy_eV": -1.04, "lengths_Å": {"H197–N200": 2.12, "N200–H201": 1.02, "N196–H197": 1.03, "N196–Zr159": 2.47, "H197–Zr159": 2.94}, "bonded_neighbours_Å": {"Zr159": "N162 2.07, N186 2.11, N151 2.13, N174 2.15, N196 2.47", "N196": "H198 1.02, H197 1.03, H199 1.03, Zr159 2.47", "H197": "N196 1.03", "N200": "H203 1.01, H202 1.01, H201 1.02", "H201": "N200 1.02"}, "bader_charges_e": {"Zr159": 2.42, "N196": -1.38, "H197": 0.47, "N200": -1.25, "H201": 0.44, "sum over the atoms from the gas": 0.01}, "gap_eV": {"r²SCAN+rVV10": 3.5, "HSE06-D3(BJ)": 3.99}, "dipole_e_Å": 0.76, "other_bonds_since_the_reactants": "N133–Zr159 parted"}, {"state": "the path's start", "is": "a minimum", "energy_eV": -0.53, "lengths_Å": {"H197–N200": 2.04, "H201–N186": 2.25, "Zr159–N196": 2.55, "N200–H201": 1.02, "N196–H197": 1.03, "Zr159–N186": 2.1}, "other_bonds_since_the_reactants": "N133–Zr159 parted"}, {"state": "the saddle", "is": "a saddle", "energy_eV": 0.26, "lengths_Å": {"H197–N200": 1.42, "H201–N186": 1.17, "Zr159–N196": 2.39, "N200–H201": 1.48, "N196–H197": 1.2, "Zr159–N186": 2.29}, "angles_deg": {"H201–N200–H197": 77, "N196–H197–N200": 162, "N200–H201–N186": 170, "Zr159–N186–H201": 103, "H197–N196–Zr159": 106, "N186–Zr159–N196": 74}, "imaginary_wavenumber_per_cm": 803, "bonded_neighbours_Å": {"Zr159": "N162 2.04, N174 2.08, N151 2.14, N186 2.29, N196 2.39, C175 2.88", "N186": "H201 1.17, C187 1.46, C185 1.47, Zr159 2.29", "N196": "H199 1.02, H198 1.02, H197 1.20, Zr159 2.39", "H197": "N196 1.20", "N200": "H203 1.02, H202 1.02", "H201": "N186 1.17"}, "bader_charges_e": {"Zr159": 2.42, "N186": -1.27, "N196": -1.36, "H197": 0.52, "N200": -1.35, "H201": 0.51}, "gap_eV": {"r²SCAN+rVV10": 3.34, "HSE06-D3(BJ)": 4.05}, "dipole_e_Å": 0.6, "other_bonds_since_the_reactants": "N133–Zr159 parted"}, {"state": "the path's end", "is": "a minimum", "energy_eV": -0.4, "lengths_Å": {"H197–N200": 1.02, "H201–N186": 1.03, "Zr159–N196": 2.16, "N200–H201": 2.05, "N196–H197": 2.3, "Zr159–N186": 2.39}, "bonded_neighbours_Å": {"Zr159": "N162 2.06, N174 2.10, N196 2.16, N151 2.20, N186 2.39", "N186": "H201 1.03, C187 1.47, C185 1.48, Zr159 2.39", "N196": "H198 1.01, H199 1.02, Zr159 2.16", "H197": "N200 1.02", "N200": "H202 1.01, H203 1.01, H197 1.02", "H201": "N186 1.03"}, "bader_charges_e": {"Zr159": 2.43, "N186": -1.24, "N196": -1.4, "H197": 0.47, "N200": -1.31, "H201": 0.48}, "gap_eV": {"r²SCAN+rVV10": 3.41, "HSE06-D3(BJ)": 3.85}, "dipole_e_Å": 0.95, "other_bonds_since_the_reactants": "N133–Zr159 parted"}, {"state": "the surface after the step", "is": "a minimum", "lengths_Å": {"Zr159–N196": 2.06}, "stiff_vibrations_per_cm": [1530, 3456, 3556], "bonded_neighbours_Å": {"Zr159": "N151 2.05, N162 2.05, N196 2.06, N174 2.10", "N196": "H199 1.01, H198 1.02, Zr159 2.06"}, "bader_charges_e": {"Zr159": 2.39, "N196": -1.47}, "gap_eV": {"r²SCAN+rVV10": 3.64, "HSE06-D3(BJ)": 4.09}, "band_edges_from_the_vacuum_eV": {"r²SCAN+rVV10": {"highest_filled": -4.27, "lowest_empty": -0.63}, "HSE06-D3(BJ)": {"highest_filled": -4.87, "lowest_empty": -0.78}}, "dipole_e_Å": 0.73, "other_bonds_since_the_reactants": "N133–Zr159 parted"}, {"state": "the first leaving gas", "is": "a molecule of C₃H₉N", "lengths_Å": {"H201–N186": 1.02}, "stiff_vibrations_per_cm": [1468, 3467], "bonded_neighbours_Å": {"N186": "H201 1.02, C187 1.45, C185 1.46", "H201": "N186 1.02"}, "bader_charges_e": {"N186": -1.13, "H201": 0.38}, "homo_lumo_gap_eV": {"r²SCAN+rVV10": 5.1, "HSE06-D3(BJ)": 5.57}}, {"state": "the second leaving gas", "is": "a molecule of NH₃", "lengths_Å": {"H197–N200": 1.01}, "stiff_vibrations_per_cm": [1663, 1665, 3449, 3570, 3576], "bonded_neighbours_Å": {"H197": "N200 1.01", "N200": "H197 1.01, H202 1.01, H203 1.01"}, "bader_charges_e": {"H197": 0.42, "N200": -1.23}, "homo_lumo_gap_eV": {"r²SCAN+rVV10": 6.2, "HSE06-D3(BJ)": 6.75}}]}, "structures": {"about": "Positions in Å of the reacting groups and the atoms that hold them, with the vacuum along +z. The slab is periodic in its plane, so two bonded atoms may be printed a cell apart. The minima and saddles are r²SCAN+rVV10's.", "the path's start": "N151 0.31 5.25 14.60; Zr159 0.66 4.96 16.68; N162 -0.04 6.73 17.53; N174 2.73 4.68 16.87; C175 3.08 3.31 17.16; C184 -1.74 1.46 18.11; C185 -0.66 2.11 17.25; N186 -0.84 3.53 16.99; C187 -2.07 3.87 16.29; H188 -1.53 0.39 18.24; H189 -2.73 1.55 17.64; H190 -1.80 1.92 19.10; H191 -0.55 1.54 16.32; H192 0.31 1.98 17.76; H193 -2.97 3.67 16.89; H194 -2.18 3.35 15.33; H195 -2.09 4.94 16.07; N196 0.96 4.31 19.13; H197 0.12 4.58 19.65; H198 1.03 3.30 19.23; H199 1.77 4.70 19.61; N200 -1.91 4.67 19.83; H201 -1.77 4.36 18.86; H202 -2.57 4.04 20.26; H203 -2.35 5.58 19.79", "the saddle": "N151 0.33 5.25 14.62; Zr159 0.81 5.20 16.71; N162 0.38 7.06 17.45; N174 2.85 4.84 16.83; C175 3.04 3.42 17.03; C184 -2.11 1.77 17.74; C185 -0.89 2.53 17.23; N186 -1.09 3.99 17.13; C187 -2.20 4.33 16.24; H188 -1.87 0.70 17.82; H189 -2.96 1.87 17.07; H190 -2.41 2.13 18.73; H191 -0.57 2.14 16.25; H192 -0.06 2.36 17.92; H193 -3.17 4.08 16.68; H194 -2.12 3.83 15.27; H195 -2.20 5.41 16.05; N196 0.93 4.53 19.00; H197 -0.17 4.71 19.45; H198 1.15 3.56 19.20; H199 1.61 5.06 19.53; N200 -1.58 4.81 19.58; H201 -1.42 4.35 18.19; H202 -2.01 4.21 20.28; H203 -1.95 5.74 19.74", "the path's end": "N151 0.35 5.20 14.66; Zr159 0.90 5.13 16.79; N162 0.51 7.02 17.51; N174 2.97 4.86 16.88; C175 3.31 3.45 17.03; C184 -2.29 1.80 17.65; C185 -1.05 2.53 17.14; N186 -1.18 4.00 17.12; C187 -2.27 4.45 16.24; H188 -2.10 0.72 17.69; H189 -3.16 1.96 17.00; H190 -2.55 2.13 18.66; H191 -0.80 2.22 16.12; H192 -0.19 2.28 17.76; H193 -3.26 4.18 16.64; H194 -2.16 3.99 15.26; H195 -2.23 5.53 16.12; N196 0.98 4.21 18.74; H197 -0.69 5.46 19.70; H198 0.33 3.62 19.26; H199 1.88 4.11 19.20; N200 -1.71 5.41 19.78; H201 -1.42 4.32 18.07; H202 -1.94 5.13 20.72; H203 -2.06 6.36 19.65"}, "notes_on_the_results": {"doubts": ["The path's start lies 0.51 eV above the adsorbed complex. No path up to it was converged, so a higher saddle may lie there. Or a much easier way may start from that complex."]}, "run_times": ["search for the lowest product with the learned potential PET-MAD and D3(BJ), 2 runs (203 to 208 atoms): 1,096 to 1,686 s each on 16 vCPUs (AMD EPYC).", "first guesses at the step's saddles with the learned potential PET-MAD and D3(BJ), 2 runs (203 to 208 atoms): 976 to 1,281 s each on 16 vCPUs (AMD EPYC).", "relaxations with a learned potential, and not DFT, 3 runs (186 to 203 atoms): 48 to 86 s each on one shared H100.", "checks of the proposed structures with the learned potential PET-MAD and D3(BJ), 3 runs (203 to 208 atoms): 101 to 811 s each on 8 vCPUs (AMD EPYC, Intel Xeon).", "search for the step's paths with the learned potential PET-MAD and D3(BJ) (203 atoms): 11,593 s on 16 vCPUs (AMD EPYC).", "searches for saddles and their ends with a learned potential, and not DFT, 3 runs (203 atoms): 38 to 582 s each on one shared H100.", "single points of a molecule or a capped cluster in HSE06-D3(BJ), ωB97M-V, r²SCAN+rVV10, in a triple-zeta basis, in PySCF, 4 runs (32 to 40 atoms): 294 to 457 s each on 16 vCPUs (AMD EPYC).", "single points of a molecule or a capped cluster in HSE06-D3(BJ), ωB97M-V, r²SCAN+rVV10, in a triple-zeta basis, in PySCF, 4 runs (4 to 23 atoms): 7 to 218 s each on 8 vCPUs (Intel Xeon)."]}